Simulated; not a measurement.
{"property": "core-level binding energies and their shifts (XPS)", "surface": "hydroxylated monoclinic HfO₂(001), with 7.6 bridging OH per nm²", "species": "HfCp(NMe2)3 ((cyclopentadienyl)tris(dimethylamido)hafnium), adsorbed whole. Its Hf is bonded to 2 O of the surface; 1 of its N is bonded to 1 Hf of the surface; 1 of its C is bonded to 1 Hf of the surface. Within the adsorbate 3 Hf–C bonds opened.", "structure_from": "r²SCAN+rVV10 in our DFT code relaxed it, after a search with a learned potential. It's the lowest structure found in which the adsorbate stays whole, but the search also met a lower product of a reaction. In that functional it lies at -1.40 eV from the clean slab and the free adsorbate.", "series": ["Core levels after adsorption of compounds of Hf on hydroxylated monoclinic HfO₂(001), with 7.6 bridging OH per nm², changing the ligands", "Core levels after adsorption of HfCp(NMe2)3 on hydroxylated HfO₂, changing its form and face", "Core levels after adsorption of HfCp(NMe2)3 on monoclinic HfO₂(001), changing how the surface is ended"], "slab": "The slab was cut from the bulk crystal, with 4 trilayers, of which the lowest is held. Water was split on it, at places that were sought with the learned potential PET-MAD and ranked in r²SCAN+rVV10. Its back has the same ending, which is held too. Here its cell has 39 H, 72 O, 33 Hf, 11 C and 3 N in all, on 1.06 nm², which makes 0.95 of the added species per nm².", "definition": "A binding energy is the energy that takes one electron out of that atom's core shell, with the other electrons relaxed and the nuclei held, as in the main line of an X-ray photoelectron spectrum (XPS). It counts from the clean face's vacuum level, with the substrate's own lines held where they are on the clean face, as spectra are aligned in practice. A measured spectrum counts from the sample's Fermi level, and so lies several eV lower, so it's the distances between the lines here, the substrate's included, that compare with one. A shift is this line less the other, so that a positive one is a higher binding energy. Its initial-state part is the change in the depth of the shell's Kohn–Sham level without a hole, and its final-state part is the rest, which is negative where the hole is better screened. Satellites, multiplets and vibrations are left out.", "method": "Plane-wave PAW DFT in VASP 6.6.1, in r²SCAN, HSE06 and PBEsol, all on that one structure, with a cutoff of 450 eV, real-space projectors, Gaussian smearing of 0.05 eV, the Γ point, and the Coulomb kernel cut off across the vacuum. The PAW files are H, O, Hf_sv_GW, C and N_GW. Each energy is the difference of two self-consistent total energies, with and without the hole (ΔSCF). The hole is spherical and has no spin, and the rest of the core is frozen. The runs have no spin. The electron leaves the slab. Our own classical correction turns the thin slab, with a hole in every cell, into a thick solid with one hole. It treats the hole as a charge in a layered dielectric (after Komsa and Pasquarello, Phys. Rev. Lett. 110, 095505, 2013), whose permittivity is the slab's own answer to a field in r²SCAN. With a hole the bands' fillings are held, with few or no empty bands, so VASP's warnings of too few bands and of their order are expected. The energy is minimised until a step gains under 3 meV, or for at most 16 steps (twice, if those still gain over 30), in PBEsol from the ground state's orbitals, and then in each other functional from the last one's. That aims at the state which grows out of the ground state, though where the hole pulls an empty level down, electrons can drift into it. Charges are Bader's, from critic2, and count the hole's own. They're only a rough guide to a shift, since a hole makes its atom's basin swell, and the border between two atoms of one element moves easily. So a species' gain of Bader electrons overstates what the hole draws from the slab, most of all where its atom is bonded to the surface. A bond here is a distance within about 0.4 Å of the sum of two covalent radii.", "scale": "The calculation gives only differences, so each functional is made to match one measured line of each element, which no shift depends on: Hf 4f7/2 at 14.2 eV from the Fermi level in hafnium (as given by the X-Ray Data Booklet), with HSE06 made to match r²SCAN on HfCl4 gas instead; N 1s at 405.52 eV in NH3 gas (as given by Jana and Herbert, 2023); C 1s at 290.84 eV in CH4 gas (as given by Wang and Chong, 2025); O 1s at 539.9 eV in H2O gas (as given by Ozaki et al., 2016). ", "known_errors": "Our lab check was on OH, water and small molecules on oxides, half of them on TiO₂. r²SCAN missed 14 measured shifts between two lines of one element in one sample by 0.30 eV on average, or 11% of their mean size (HSE06 by 0.31 eV and PBEsol by 0.29 eV), and by 1.1 at most, and had the right sign in 14 of the 14 of 0.2 eV or more. It missed 4 distances between lines of unlike elements by 0.34 eV on average, or 0.16% (HSE06 by 0.26 eV and PBEsol by 0.53 eV), and by 0.5 at most. That met our own marks. It had no case like this one, with such a species on this sort of substrate, so these values' errors may be larger. A transition metal's own line in a compound is less sure: r²SCAN missed 6 measured shifts of Ti, Cr, Fe and Co between gases by 0.45 eV on average, or 18% (HSE06 by 0.30 eV). The scale of Hf is set in a metallic crystal, and carries over to other materials less well. On such scales r²SCAN's binding energies of gases were off from measurements by -0.1 to +0.1 eV for Sn, -1.2 to -0.3 eV for Ti, -1.1 to -0.3 eV for Cr, +0.3 to +0.4 eV for Fe and +0.2 to +0.9 eV for Co (at most 0.3%), and no other element was tested. A distance between such a line and another element's has that error too, and shifts between like compounds should be surer. On the molecules by which we chose the PAW files, r²SCAN's shifts differed on average from those of all-electron PySCF, whose whole core relaxes, by 0.04 eV for Hf (2%; 3 molecules; 0.25 eV in the final-state part alone), 0.04 eV for N (1%; 8 molecules; 0.02 eV in the final-state part alone), 0.05 eV for C (1%; 10 molecules; 0.03 eV in the final-state part alone) and 0.03 eV for O (2%; 8 molecules; 0.05 eV in the final-state part alone). In tests on a few insulators and semiconductors, a line moved by 0.03 eV on average and 0.16 at most with the holes twice as far apart, at the same coverage (21 holes, in PBEsol); by 0.03 eV on average and 0.10 at most with a thicker slab (9 holes, in PBEsol); by 0.01 eV on average and 0.08 at most with a finer k-mesh (15 holes, in PBEsol); by 0.03 eV on average and 0.13 at most with a cutoff of 600 eV and exact projectors (9 holes, in r²SCAN). Between our thin slabs of one compound, the distance of the substrate's own lines from each other varies by up to about 0.4 eV (0.7 in SrTiO₃). No shift of a surface species from a free molecule was checked against measurements, and such a one also has the error of the face's vacuum level. The lines are for this coverage, and include the field of the species in the other cells. In three PBEsol tests outside metals, a quarter of the coverage moved a line by 0.14 to 0.37 eV, or 14 to 27% of the species' change to the vacuum level. A line also depends on its structure: bonds 0.02 Å shorter moved one molecule's Hf 4f by 0.22 eV.", "doubts_on_the_structure": ["It counts as whole, but has 3 Hf–C bonds stretched by over 18%, and so has gone part of the way to a reaction."], "substrate": {"about": "Its own lines are of a hole on one atom near the clean slab's middle, which is only 5 Å under its outermost atoms, moved by their initial-state shifts to the mean of that element's atoms there.", "binding_energy_eV": {"Hf 4f7/2": {"r²SCAN": 21.39, "HSE06": 21.39, "PBEsol": 21.0}, "O 1s": {"r²SCAN": 535.3, "HSE06": 535.31, "PBEsol": 535.4}}, "standard_deviation_of_those_atoms'_levels_in_r²SCAN_eV": {"Hf": 0.03, "O": 0.16}, "electronic_permittivity_in_the_slab's_middle_in_r²SCAN": 4.3, "change_of_the_vacuum_level_from_the_clean_face's_in_r²SCAN_eV": -0.34}, "lines": [{"line": "Hf 4f7/2", "atom": "Hf1", "which_is": "Hf in HfCp(NMe2)3, bonded to 3 N and 2 C, and to 2 O of the surface", "atoms_like_it_with_itself": 1, "bond_lengths_ang": {"N": [2.04, 2.05, 2.25], "C": [2.55, 2.73], "surface O": [2.2, 2.41]}, "height_over_the_clean_face's_outermost_heavy_atom_ang": 1.8, "binding_energy_eV": {"r²SCAN": 20.7, "HSE06": 20.71, "PBEsol": 20.36}, "shifts": [{"from": "the substrate's own line", "eV": {"r²SCAN": -0.69, "HSE06": -0.67, "PBEsol": -0.64}, "initial-state_part_in_r²SCAN_eV": -0.55, "final-state_part_in_r²SCAN_eV": -0.14}, {"from": "free HfCp(NMe2)3's Hf bonded to 3 N and 5 C", "eV": {"r²SCAN": 0.25, "HSE06": 0.33, "PBEsol": 0.19}, "initial-state_part_in_r²SCAN_eV": 1.18, "final-state_part_in_r²SCAN_eV": -0.93}], "in_r²SCAN": {"bader_charge_without_and_with_the_hole_e": [2.43, 2.41], "species'_gain_of_bader_electrons_with_the_hole": 0.23, "correction_for_the_hole's_images_already_included_eV": 3.62}}, {"line": "N 1s", "atom": "N2", "which_is": "N in HfCp(NMe2)3, bonded to 2 C and Hf, and to Hf of the surface", "atoms_like_it_with_itself": 1, "bond_lengths_ang": {"C": [1.47, 1.48], "Hf": [2.25], "surface Hf": [2.34]}, "height_over_the_clean_face's_outermost_heavy_atom_ang": 1.2, "binding_energy_eV": {"r²SCAN": 402.57, "HSE06": 402.67, "PBEsol": 402.73}, "shifts": [{"from": "free HfCp(NMe2)3's N bonded to 2 C and Hf (the mean of 3 such atoms, at 402.88 eV in r²SCAN, which lie from 402.71 to 402.98)", "eV": {"HSE06": -0.2, "PBEsol": -0.35}, "initial-state_part_in_r²SCAN_eV": 0.78, "final-state_part_in_r²SCAN_eV": -1.09}], "in_r²SCAN": {"bader_charge_without_and_with_the_hole_e": [-1.29, -1.21], "species'_gain_of_bader_electrons_with_the_hole": 0.19, "correction_for_the_hole's_images_already_included_eV": 3.48}}, {"line": "C 1s", "atom": "C3", "which_is": "C in HfCp(NMe2)3, bonded to H, 2 C and Hf, and to Hf of the surface", "atoms_like_it_with_itself": 1, "bond_lengths_ang": {"H": [1.08], "C": [1.41, 1.44], "Hf": [2.73], "surface Hf": [2.78]}, "height_over_the_clean_face's_outermost_heavy_atom_ang": 1.4, "binding_energy_eV": {"r²SCAN": 288.67, "HSE06": 288.75, "PBEsol": 288.75}, "shifts": [{"from": "free HfCp(NMe2)3's C bonded to H, 2 C and Hf", "eV": {"r²SCAN": -1.24, "HSE06": -1.26, "PBEsol": -1.21}, "initial-state_part_in_r²SCAN_eV": -0.04, "final-state_part_in_r²SCAN_eV": -1.2}], "in_r²SCAN": {"bader_charge_without_and_with_the_hole_e": [-0.26, -1.33], "species'_gain_of_bader_electrons_with_the_hole": 0.15, "correction_for_the_hole's_images_already_included_eV": 3.54}}, {"line": "N 1s", "atom": "N4", "which_is": "N in HfCp(NMe2)3, bonded to 2 C and Hf", "atoms_like_it_with_itself": 2, "bond_lengths_ang": {"C": [1.44, 1.46], "Hf": [2.05]}, "height_over_the_clean_face's_outermost_heavy_atom_ang": 3.2, "binding_energy_eV": {"r²SCAN": 402.45, "HSE06": 402.49, "PBEsol": 402.64}, "shifts": [{"from": "free HfCp(NMe2)3's N bonded to 2 C and Hf (the mean of 3 such atoms, at 402.88 eV in r²SCAN, which lie from 402.71 to 402.98)", "eV": {"r²SCAN": -0.42, "HSE06": -0.39, "PBEsol": -0.43}, "initial-state_part_in_r²SCAN_eV": 0.51, "final-state_part_in_r²SCAN_eV": -0.93}], "in_r²SCAN": {"bader_charge_without_and_with_the_hole_e": [-1.26, -1.19], "species'_gain_of_bader_electrons_with_the_hole": 0.15, "range_of_the_like_atoms'_initial-state_shifts_from_this_one_eV": [0.0, 0.09], "correction_for_the_hole's_images_already_included_eV": 3.71}}, {"line": "C 1s", "atom": "C5", "which_is": "C in HfCp(NMe2)3, bonded to 3 H and N", "atoms_like_it_with_itself": 6, "bond_lengths_ang": {"H": [1.09, 1.1, 1.1], "N": [1.46]}, "height_over_the_clean_face's_outermost_heavy_atom_ang": 4.5, "binding_energy_eV": {"r²SCAN": 290.21, "HSE06": 290.22, "PBEsol": 290.2}, "shifts": [{"from": "free HfCp(NMe2)3's C bonded to 3 H and N", "eV": {"r²SCAN": -0.55, "HSE06": -0.55, "PBEsol": -0.53}, "initial-state_part_in_r²SCAN_eV": 0.35, "final-state_part_in_r²SCAN_eV": -0.9}], "in_r²SCAN": {"bader_charge_without_and_with_the_hole_e": [0.33, -0.76], "species'_gain_of_bader_electrons_with_the_hole": 0.15, "range_of_the_like_atoms'_initial-state_shifts_from_this_one_eV": [-0.44, 0.39], "correction_for_the_hole's_images_already_included_eV": 3.87}}, {"line": "C 1s", "atom": "C6", "which_is": "C in HfCp(NMe2)3, bonded to H, 2 C and Hf", "atoms_like_it_with_itself": 1, "bond_lengths_ang": {"H": [1.08], "C": [1.41, 1.44], "Hf": [2.55]}, "height_over_the_clean_face's_outermost_heavy_atom_ang": 1.7, "binding_energy_eV": {"r²SCAN": 288.62, "HSE06": 288.7, "PBEsol": 288.7}, "shifts": [{"from": "free HfCp(NMe2)3's C bonded to H, 2 C and Hf", "eV": {"r²SCAN": -1.34, "HSE06": -1.36, "PBEsol": -1.32}, "initial-state_part_in_r²SCAN_eV": -0.22, "final-state_part_in_r²SCAN_eV": -1.12}], "in_r²SCAN": {"bader_charge_without_and_with_the_hole_e": [-0.22, -1.3], "species'_gain_of_bader_electrons_with_the_hole": 0.13, "correction_for_the_hole's_images_already_included_eV": 3.56}}, {"line": "C 1s", "atom": "C7", "which_is": "C in HfCp(NMe2)3, bonded to H and 2 C", "atoms_like_it_with_itself": 3, "bond_lengths_ang": {"H": [1.08], "C": [1.39, 1.41]}, "height_over_the_clean_face's_outermost_heavy_atom_ang": 2.4, "binding_energy_eV": {"r²SCAN": 288.43, "HSE06": 288.5, "PBEsol": 288.49}, "shifts": [{"from": "free HfCp(NMe2)3's C bonded to H, 2 C and Hf", "eV": {"r²SCAN": -1.5, "HSE06": -1.53, "PBEsol": -1.49}, "initial-state_part_in_r²SCAN_eV": -0.34, "final-state_part_in_r²SCAN_eV": -1.16}], "in_r²SCAN": {"bader_charge_without_and_with_the_hole_e": [-0.13, -1.24], "species'_gain_of_bader_electrons_with_the_hole": 0.14, "range_of_the_like_atoms'_initial-state_shifts_from_this_one_eV": [-0.17, 0.01], "correction_for_the_hole's_images_already_included_eV": 3.59}}, {"line": "Hf 4f7/2", "atom": "Hf8", "which_is": "surface Hf bonded to 6 O, and to N of the species", "atoms_like_it_with_itself": 1, "bond_lengths_ang": {"O": [2.02, 2.09, 2.1, 2.14, 2.26, 2.29], "species N": [2.34]}, "height_over_the_clean_face's_outermost_heavy_atom_ang": -1.0, "binding_energy_eV": {"r²SCAN": 21.43, "HSE06": 21.46, "PBEsol": 21.03}, "shifts": [{"from": "the substrate's own line", "eV": {"r²SCAN": 0.04, "HSE06": 0.07, "PBEsol": 0.02}, "initial-state_part_in_r²SCAN_eV": 0.05, "final-state_part_in_r²SCAN_eV": -0.01}], "in_r²SCAN": {"bader_charge_without_and_with_the_hole_e": [2.62, 2.74], "correction_for_the_hole's_images_already_included_eV": 3.31}}, {"line": "O 1s", "atom": "O9", "which_is": "surface O bonded to 2 Hf, and to Hf of the species", "atoms_like_it_with_itself": 1, "bond_lengths_ang": {"Hf": [2.1, 2.12], "species Hf": [2.2]}, "hydrogen_bonds": ["accepted from O, 1.69 Å from the H"], "height_over_the_clean_face's_outermost_heavy_atom_ang": -0.2, "binding_energy_eV": {"r²SCAN": 535.21, "HSE06": 535.23, "PBEsol": 535.33}, "shifts": [{"from": "the substrate's own line", "eV": {"r²SCAN": -0.09, "HSE06": -0.08, "PBEsol": -0.07}, "initial-state_part_in_r²SCAN_eV": -0.07, "final-state_part_in_r²SCAN_eV": -0.02}], "in_r²SCAN": {"bader_charge_without_and_with_the_hole_e": [-1.32, -0.81], "correction_for_the_hole's_images_already_included_eV": 3.37}}, {"line": "Hf 4f7/2", "atom": "Hf10", "which_is": "surface Hf bonded to 6 O, and to C of the species", "atoms_like_it_with_itself": 1, "bond_lengths_ang": {"O": [1.97, 2.09, 2.09, 2.1, 2.15, 2.2], "species C": [2.78]}, "height_over_the_clean_face's_outermost_heavy_atom_ang": -1.2, "binding_energy_eV": {"r²SCAN": 21.08, "HSE06": 21.09, "PBEsol": 20.71}, "shifts": [{"from": "the substrate's own line", "eV": {"HSE06": -0.3, "PBEsol": -0.3}, "initial-state_part_in_r²SCAN_eV": -0.3, "final-state_part_in_r²SCAN_eV": -0.01}], "in_r²SCAN": {"bader_charge_without_and_with_the_hole_e": [2.6, 2.71], "correction_for_the_hole's_images_already_included_eV": 3.31}}, {"line": "O 1s", "atom": "O11", "which_is": "surface O bonded to H and 2 Hf, and to Hf of the species", "atoms_like_it_with_itself": 1, "bond_lengths_ang": {"H": [0.97], "Hf": [2.26, 2.3], "species Hf": [2.41]}, "height_over_the_clean_face's_outermost_heavy_atom_ang": 0.2, "binding_energy_eV": {"r²SCAN": 536.75, "HSE06": 536.76, "PBEsol": 536.73}, "shifts": [{"from": "the substrate's own line", "eV": {"r²SCAN": 1.45, "HSE06": 1.45, "PBEsol": 1.33}, "initial-state_part_in_r²SCAN_eV": 0.68, "final-state_part_in_r²SCAN_eV": 0.77}], "in_r²SCAN": {"bader_charge_without_and_with_the_hole_e": [-1.36, -0.85], "correction_for_the_hole's_images_already_included_eV": 3.39}}], "agreement_of_the_functionals": {"shifts_whose_sign_they_agree_on": 10, "shifts_whose_sign_they_disagree_on": 0, "other_shifts_within_0.1_eV_of_zero_in_one_or_more": 2, "their_mean_span": "0.06 eV, or 9% of the shifts' mean size"}, "clean_face's_top_atoms'_binding_energies_in_r²SCAN_eV": ["O bonded to H and 2 Hf, 0.0 Å deep: 536.45", "Hf bonded to 6 O, 1.2 Å deep: 21.38", "Hf bonded to 7 O, 1.5 Å deep: 21.54", "O bonded to 2 Hf, 0.3 Å deep: 534.67", "O bonded to 3 Hf, 1.7 Å deep: 535.20", "O bonded to 4 Hf, 2.8 Å deep: 535.68", "O bonded to H and 2 Hf, 0.7 Å deep: 536.60"], "structure": {"about": "In Å, with z along the outward normal. The atoms with lines are numbered, and the rest of the species and the slab's nearest atoms follow.", "cell_ang": [[10.179, 0.0, 0.0], [0.0, 10.368, 0.0], [0.0, 0.0, 27.0]], "atoms": ["Hf1 0.00 0.00 0.00", "N2 2.14 0.25 -0.65", "C3 -2.66 0.39 -0.48", "N4 0.39 -1.50 1.34", "C5 -0.24 -1.32 2.64", "C6 -2.36 -0.97 -0.11", "C7 -3.47 0.94 0.54", "Hf8 1.56 -0.10 -2.89", "O9 -0.11 0.85 -2.02", "Hf10 -3.64 -0.12 -3.03", "O11 0.46 -1.66 -1.68", "C -3.73 -0.06 1.48", "C -3.06 -1.23 1.08", "H -4.33 0.05 2.37", "H -3.82 1.96 0.60", "H -2.21 0.98 -1.27", "H -1.93 -1.73 -0.74", "H -3.08 -2.19 1.59", "C 0.64 1.77 2.46", "N -0.07 1.65 1.20", "C -0.78 2.88 0.91", "H 1.31 2.65 2.45", "H -0.05 1.90 3.30", "H 1.25 0.89 2.65", "H -1.32 2.83 -0.03", "H -1.52 3.11 1.69", "H -0.08 3.74 0.89", "C 3.07 -0.70 -0.01", "C 2.65 1.59 -0.32", "H 3.00 -0.63 1.08", "H 2.85 -1.73 -0.29", "H 4.10 -0.47 -0.29", "H 2.09 2.36 -0.83", "H 2.60 1.77 0.76", "H 3.70 1.67 -0.60", "C 0.95 -2.83 1.29", "H 0.50 -1.34 3.45", "H -0.79 -0.38 2.70", "H -0.97 -2.12 2.84", "H 1.42 -3.06 0.33", "H 0.18 -3.60 1.46", "H 1.72 -2.97 2.06", "H 0.91 -2.43 -1.31", "H -1.14 -0.36 -2.59", "O -5.13 0.89 -2.21", "H 0.38 3.52 -1.05", "O 2.67 1.45 -3.57", "H 3.94 -0.53 -2.31", "O -4.14 -1.59 -4.44", "O -2.42 1.49 -3.56", "O 3.35 -1.18 -2.77", "O -4.40 -1.79 -1.99", "Hf -0.62 2.42 -3.36", "O 0.66 3.45 -1.97", "O 0.96 -1.58 -4.31", "O -1.72 -1.06 -2.96", "H -3.88 2.77 -1.44", "O -4.65 0.93 -4.69", "O 0.41 0.93 -4.59", "Hf -0.58 -2.80 -3.38", "H -4.32 -1.94 -1.04", "O 0.20 -4.21 -2.12", "O -6.86 4.09 -2.56", "O -1.79 4.07 -2.49", "H -1.15 4.74 -2.18", "Hf -5.71 2.42 -3.32"]}, "run_times": ["the ground state of a slab in VASP, in PBEsol and then r²SCAN and then HSE06, with its answer to a field (158 atoms): 2,304 s on 16 vCPUs (AMD EPYC).", "a core hole of a slab in VASP, in PBEsol and then r²SCAN and then HSE06, 11 runs (158 atoms): 1,636 to 2,396 s each on 16 vCPUs (AMD EPYC, Intel Xeon)."]}